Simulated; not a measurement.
{"property": "hyperfine couplings of a paramagnetic defect, as ESR and ENDOR would see them", "host": "wurtzite AlN", "formula": "AlN", "defect": "Fe on a site of Al", "symbol": "Fe_Al", "charge": 0, "spin_S": "5/2", "method": "Every coupling is calculated by DFT, and not measured, in the plane-wave PAW program VASP 6.6.1 (a patched build), with the tensors as in Szász, Hornos, Marsman and Gali (Phys. Rev. B 88, 075202). Each is under its method's name: the screened hybrid HSE06; DD-PBE0, an unscreened hybrid with a share of 1/ε∞ = 0.236 of exact exchange (with ε∞ from r²SCAN in our DFT code); the meta-GGA r²SCAN; or the GGA PBEsol. With less exact exchange a trapped carrier tends to spread further. The cell has 160 sites, on r²SCAN's lattice from our DFT code, with the Γ point alone, a cutoff of 400 eV and the PAW files Al_GW, Fe_pv and N. The starting structure and the spin came from an earlier search over sites, shapes and spins, in r²SCAN and HSE06 in our DFT code. HSE06 relaxed it at that spin, aiming at forces under 0.05 eV/Å. Each method was then made self-consistent at that one structure and spin, from HSE06's orbitals. To show the one k-point's error, which is probably smaller in the hybrids, PBEsol was also run on a 2×2×2 Monkhorst–Pack mesh. The contact term includes VASP's perturbative term for the core's polarisation at Fe and N, which VASP finds with a GGA's potential in every method. It leaves out the frozen core's polarisation at Al. No zero-field splitting is given, since this method can't give one for spins on heavier atoms or on separate anions. The calculation is scalar-relativistic, with no spin–orbit coupling, and so has no g shift and no orbital term. It has no vibrations either. Nuclear spins, moments and abundances are from EasySpin's table, after Stone (IAEA INDC(NDS)-0658 and 0650).", "lab_check": "For transition-metal guests' own nuclei, the method missed its check against 28 measured couplings: HSE06's median error in a coupling's size was 39%, with 8 within 30%. DD-PBE0's was 39%, r²SCAN's 51% and PBEsol's 48%. Even the 16 d³ and d⁵ ions of V to Fe, which have little orbital moment, were all too small in size in HSE06, by 30 to 57%. The 5 d⁷ and d⁸ ions of Co, Ni and Cu, whose orbital term is left out, were all too large, by 15 to 216%. For nuclei other than transition-metal guests' own, the method passed its check against 73 measured couplings of 45 centres: HSE06's median error in a coupling's size was 7%, with 65 within 30%. DD-PBE0's was 7%, r²SCAN's 10% and PBEsol's 19%. HSE06's median error in 16 measured quadrupole couplings' sizes was 8%, and 58 of 71 centres had the point group of their source's model. Signs weren't checked, and many of the measured values were read from abstracts or from others' tables. Another 8 measured centres have no finished calculation.", "known_error": "In tests in HSE06 on a few centres, the largest coupling of the atom with the most spin changed by up to 7% in a cell twice as large (5 centres, in SiC, AlN, Si₃N₄ and HfO₂), by up to 3% with a higher cutoff and finer grids (9 centres), and by under 1% when relaxed further (10). In the first two of those tests, weaker couplings changed by up to 11% and 6%. All of those were at the Γ point. For five more centres in smaller cells of InGaZnO₄, In₂O₃ and ZnO, three of them at a mean-value point, the higher cutoff and finer grids changed none by over 4%. In narrower gaps the spin reaches further, and the errors are larger: for Se⁺ in Si, in PBEsol, 512 sites on a mesh changed the nearest Si's coupling by about 20%, and a weaker one by over a factor of two. Each PAW file was tested on a few small radicals or free ions, against all-electron X2C in PySCF in the same functional, with the coupling's operator by our own code. Each isotope below has VASP's error in a for the worst test with s-like spin, and for the worst with pure p or d spin, whose a comes from polarisation alone, where there was such a test. Those errors are percentages of the all-electron HSE06 value, and a positive one lies on the side away from zero. With p or d spin, much of r²SCAN's and PBEsol's difference from HSE06 in a is this error in the core's treatment, so b and the atoms' spins compare the functionals more fairly. The field gradients weren't tested in that way. Quadrupole couplings of B, Zn, Ga, Ge and In may be somewhat off. Searching 61 defects again, with three times the random moves, found a lower state at 7 of their 183 stable charges (4%).", "definitions": "Couplings are for H = S·A·I, with the state's whole spin S, and include the sign of the isotope's magnetic moment. The isotropic part a is the contact term. The axial part b is half of the dipolar principal value of largest size, so an axial tensor has a + 2b along its axis and a − b across it. At g = 2, 28.0 MHz splits a line by 1 mT. Vzz is the electric field gradient's principal value of largest size, and η is |Vxx − Vyy|/|Vzz|. In the methods other than HSE06, b and Vzz are from the principal values whose axes lie nearest to HSE06's. An atom's spin is the net spin, in electrons, of all the space that is nearer to it than to any other atom, so a vacancy's is shared among its neighbours. The parts by angular momentum are those within its PAW sphere, which misses much of a diffuse orbital and can take in some of a neighbour's. Places are in Å from the defect's middle. They and the axes are in the Cartesian frame of the primitive cell below. A small v is a vacancy.", "notes": ["Spin lies in the d shell of Fe. Except in high-spin d⁵ and octahedral d³, the missing orbital term can change its couplings by up to a factor of three, or even their sign.", "The quadrupole coupling of Al may be somewhat too small, through its PAW file."], "structure_in_HSE06": {"in_words": "One Fe lies on a 4-fold site of Al, with 4 N at 1.95 to 1.97 Å.", "atoms_as_element_x_y_z_spin": ["Fe 0.00 0.00 0.00 4.12", "N 1.61 -0.93 -0.60 0.17", "N -1.61 -0.93 -0.60 0.17", "N 0.00 1.86 -0.60 0.17", "N 0.00 0.00 1.97 0.17"]}, "spin_on_all_atoms_by_element": {"HSE06": {"Al": 0.12, "Fe": 4.12, "N": 0.76}, "DD-PBE0": {"Al": 0.12, "Fe": 4.11, "N": 0.77}, "r²SCAN": {"Al": 0.14, "Fe": 3.98, "N": 0.88}, "PBEsol": {"Al": 0.19, "Fe": 3.81, "N": 0.99}, "PBEsol on the mesh": {"Al": 0.2, "Fe": 3.82, "N": 0.99}}, "isotopes": {"⁵⁷Fe": {"I": "1/2", "γ/2π_MHz/T": 1.379, "natural_abundance_percent": 2.119, "tests_on_radicals": {"with pure d spin": {"all_electron_a_in_HSE06_MHz": -40.0, "VASP's_error_percent": {"HSE06": -3, "r²SCAN": 23, "PBEsol": 2}}}}, "¹⁴N": {"I": "1", "γ/2π_MHz/T": 3.078, "Q_barn": 0.02044, "natural_abundance_percent": 99.632, "tests_on_radicals": {"with s-like spin": {"all_electron_a_in_HSE06_MHz": 127, "VASP's_error_percent": {"HSE06": 2, "r²SCAN": 13, "PBEsol": 5}}, "with pure p spin": {"all_electron_a_in_HSE06_MHz": 26.2, "VASP's_error_percent": {"HSE06": 6, "r²SCAN": 67, "PBEsol": 22}}, "VASP's_error_in_b_in_HSE06_percent": 3}}, "²⁷Al": {"I": "5/2", "γ/2π_MHz/T": 11.103, "Q_barn": 0.1466, "natural_abundance_percent": 100.0, "tests_on_radicals": {"with s-like spin": {"all_electron_a_in_HSE06_MHz": 640, "VASP's_error_percent": {"HSE06": -1, "r²SCAN": -5, "PBEsol": 0}}, "with pure p spin": {"all_electron_a_in_HSE06_MHz": -118, "VASP's_error_percent": {"HSE06": 4, "r²SCAN": 11, "PBEsol": -4}}, "VASP's_error_in_b_in_HSE06_percent": 0}}}, "about_the_shells": "No symmetry was imposed on the runs. The approximate point group has those of the crystal's operations that keep the nearby atoms within 0.07 Å (0.2 Å in a flexible network, if its bonds match), and the main spins and their couplings within 15%, in HSE06 or on a mesh if one was run. Spins and tensors are averaged over it, since the supercell and its k-point often have less symmetry than the defect. Where they split like nuclei by more than that, the group found is too low. A shell is the nuclei of one element that lie about as far from the defect's middle and whose principal values match within about 5% of the largest, by symmetry or by chance. Its values are their mean, and its place, neighbours and axis are those of one of them. Only the defect's own atoms, those with the most spin and the most strongly coupled are given, and none that lies nearly as close to the defect's image in the next cell. The values are for one frozen structure, whose spin can be gathered on fewer atoms than ESR finds. A real centre that hops or tunnels between like distortions shows their average, and one on another of the host's sites may differ.", "approximate_point_group": "C3v", "shells": [{"nucleus": "⁵⁷Fe", "count": 1, "role": "the defect's own and the one with the most spin in HSE06", "place_Å": "0.00 0.00 0.00", "neighbours": "4 N at 1.95 to 1.97 Å", "spin_on_each_atom": {"HSE06": 4.123, "DD-PBE0": 4.109, "r²SCAN": 3.985, "PBEsol": 3.814, "PBEsol on the mesh": 3.816}, "spin_in_its_sphere_in_HSE06": {"s": 0.017, "p": 0.092, "d": 3.924}, "isotropic_a_MHz": {"HSE06": -15.2, "DD-PBE0": -15.2, "r²SCAN": -10.8, "PBEsol": -11.4, "PBEsol on the mesh": -11.4}, "core's_part_of_a_in_HSE06_MHz": -27.2, "axial_b_MHz": {"HSE06": 0.03, "DD-PBE0": 0.04, "r²SCAN": 0.05, "PBEsol": 0.07, "PBEsol on the mesh": 0.07}, "principal_values_in_HSE06_MHz": [-15.3, -15.3, -15.2]}, {"nucleus": "¹⁴N", "count": 1, "place_Å": "0.00 0.00 1.97", "from_the_nearest_atom_with_the_most_spin_Å": 1.97, "neighbours": "3 Al at 1.88 Å and 1 Fe at 1.97 Å", "spin_on_each_atom": {"HSE06": 0.17, "DD-PBE0": 0.172, "r²SCAN": 0.193, "PBEsol": 0.212, "PBEsol on the mesh": 0.212}, "spin_in_its_sphere_in_HSE06": {"s": 0.008, "p": 0.104}, "isotropic_a_MHz": {"HSE06": 4.12, "DD-PBE0": 4.08, "r²SCAN": 5.23, "PBEsol": 3.42, "PBEsol on the mesh": 3.49}, "core's_part_of_a_in_HSE06_MHz": -1.59, "axial_b_MHz": {"HSE06": 0.92, "DD-PBE0": 0.92, "r²SCAN": 0.97, "PBEsol": 0.87, "PBEsol on the mesh": 0.88}, "principal_values_in_HSE06_MHz": [5.96, 3.2, 3.2], "axis_of_b_in_HSE06": "0.00 0.00 1.00", "quadrupole_coupling_eQVzz/h_MHz": {"HSE06": 0.28, "DD-PBE0": 0.28, "r²SCAN": 0.34, "PBEsol": 0.36, "PBEsol on the mesh": 0.34}, "η_in_HSE06": 0.0}, {"nucleus": "¹⁴N", "count": 3, "place_Å": "-1.61 -0.93 -0.60", "from_the_nearest_atom_with_the_most_spin_Å": 1.95, "neighbours": "3 Al at 1.88 to 1.89 Å and 1 Fe at 1.95 Å", "spin_on_each_atom": {"HSE06": 0.169, "DD-PBE0": 0.172, "r²SCAN": 0.193, "PBEsol": 0.213, "PBEsol on the mesh": 0.211}, "spin_in_its_sphere_in_HSE06": {"s": 0.008, "p": 0.104}, "isotropic_a_MHz": {"HSE06": 3.72, "DD-PBE0": 3.69, "r²SCAN": 4.83, "PBEsol": 2.96, "PBEsol on the mesh": 3.08}, "core's_part_of_a_in_HSE06_MHz": -1.6, "axial_b_MHz": {"HSE06": 0.88, "DD-PBE0": 0.88, "r²SCAN": 0.93, "PBEsol": 0.85, "PBEsol on the mesh": 0.84}, "principal_values_in_HSE06_MHz": [5.47, 2.91, 2.79], "axis_of_b_in_HSE06": "0.82 0.47 0.32", "quadrupole_coupling_eQVzz/h_MHz": {"HSE06": 0.23, "DD-PBE0": 0.24, "r²SCAN": 0.3, "PBEsol": 0.34, "PBEsol on the mesh": 0.33}, "η_in_HSE06": 0.24}, {"nucleus": "²⁷Al", "count": 9, "place_Å": "1.56 2.70 0.01", "from_the_nearest_atom_with_the_most_spin_Å": 3.12, "neighbours": "4 N at 1.88 to 1.90 Å", "spin_on_each_atom": {"HSE06": 0.01, "DD-PBE0": 0.01, "r²SCAN": 0.011, "PBEsol": 0.015, "PBEsol on the mesh": 0.015}, "spin_in_its_sphere_in_HSE06": {"s": 0.002, "p": 0.003, "d": 0.003}, "isotropic_a_MHz": {"HSE06": 2.79, "DD-PBE0": 2.88, "r²SCAN": 3.09, "PBEsol": 3.96, "PBEsol on the mesh": 4.12}, "axial_b_MHz": {"HSE06": 0.71, "DD-PBE0": 0.71, "r²SCAN": 0.71, "PBEsol": 0.75, "PBEsol on the mesh": 0.75}, "principal_values_in_HSE06_MHz": [4.21, 2.27, 1.91], "axis_of_b_in_HSE06": "0.66 0.74 0.14", "quadrupole_coupling_eQVzz/h_MHz": {"HSE06": 1.76, "DD-PBE0": 1.76, "r²SCAN": 1.74, "PBEsol": 1.72, "PBEsol on the mesh": 1.69}, "η_in_HSE06": 0.41}, {"nucleus": "²⁷Al", "count": 3, "place_Å": "1.56 -0.90 2.51", "from_the_nearest_atom_with_the_most_spin_Å": 3.09, "neighbours": "4 N at 1.88 to 1.90 Å", "spin_on_each_atom": {"HSE06": 0.008, "DD-PBE0": 0.009, "r²SCAN": 0.01, "PBEsol": 0.013, "PBEsol on the mesh": 0.013}, "spin_in_its_sphere_in_HSE06": {"s": 0.001, "p": 0.003, "d": 0.002}, "isotropic_a_MHz": {"HSE06": 1.66, "DD-PBE0": 1.73, "r²SCAN": 1.89, "PBEsol": 2.46, "PBEsol on the mesh": 2.49}, "axial_b_MHz": {"HSE06": 0.69, "DD-PBE0": 0.69, "r²SCAN": 0.69, "PBEsol": 0.74, "PBEsol on the mesh": 0.73}, "principal_values_in_HSE06_MHz": [3.04, 1.2, 0.75], "axis_of_b_in_HSE06": "0.68 -0.39 0.62", "quadrupole_coupling_eQVzz/h_MHz": {"HSE06": 1.72, "DD-PBE0": 1.72, "r²SCAN": 1.72, "PBEsol": 1.75, "PBEsol on the mesh": 1.72}, "η_in_HSE06": 0.02}, {"nucleus": "²⁷Al", "count": 1, "place_Å": "0.00 0.00 -4.97", "from_the_nearest_atom_with_the_most_spin_Å": 4.97, "neighbours": "4 N at 1.89 to 1.90 Å", "spin_on_each_atom": {"HSE06": 0.001, "DD-PBE0": 0.001, "r²SCAN": 0.001, "PBEsol": 0.002, "PBEsol on the mesh": 0.002}, "spin_in_its_sphere_in_HSE06": {"p": 0.001}, "isotropic_a_MHz": {"HSE06": 0.27, "DD-PBE0": 0.29, "r²SCAN": 0.43, "PBEsol": 0.61, "PBEsol on the mesh": 0.58}, "axial_b_MHz": {"HSE06": 0.2, "DD-PBE0": 0.2, "r²SCAN": 0.2, "PBEsol": 0.22, "PBEsol on the mesh": 0.22}, "principal_values_in_HSE06_MHz": [0.66, 0.07, 0.07], "axis_of_b_in_HSE06": "0.00 0.00 1.00", "quadrupole_coupling_eQVzz/h_MHz": {"HSE06": 1.91, "DD-PBE0": 1.9, "r²SCAN": 1.85, "PBEsol": 1.75, "PBEsol on the mesh": 1.71}, "η_in_HSE06": 0.0}, {"nucleus": "¹⁴N", "count": 1, "place_Å": "0.00 0.00 -3.07", "from_the_nearest_atom_with_the_most_spin_Å": 3.07, "neighbours": "4 Al at 1.89 to 1.90 Å", "spin_on_each_atom": {"HSE06": 0.008, "DD-PBE0": 0.008, "r²SCAN": 0.009, "PBEsol": 0.012, "PBEsol on the mesh": 0.012}, "spin_in_its_sphere_in_HSE06": {"p": 0.005}, "isotropic_a_MHz": {"HSE06": 0.08, "DD-PBE0": 0.08, "r²SCAN": 0.19, "PBEsol": 0.26, "PBEsol on the mesh": 0.26}, "core's_part_of_a_in_HSE06_MHz": -0.08, "axial_b_MHz": {"HSE06": 0.24, "DD-PBE0": 0.24, "r²SCAN": 0.25, "PBEsol": 0.25, "PBEsol on the mesh": 0.25}, "principal_values_in_HSE06_MHz": [0.57, -0.17, -0.17], "axis_of_b_in_HSE06": "0.00 0.00 1.00", "quadrupole_coupling_eQVzz/h_MHz": {"HSE06": 0.03, "DD-PBE0": 0.03, "r²SCAN": 0.02, "PBEsol": 0.01, "PBEsol on the mesh": -0.01}}], "agreement_between_methods": {"about": "Each is against HSE06. The overlap is 1 − Σ|s − s′|/Σ(|s| + |s′|) over all atoms, and is 1 where their spins are the same. The counts and the mean are over the shells above that have a principal value of 5 MHz or more in HSE06, and the mean is of the changes' sizes, in the principal value whose axis lies nearest to that of HSE06's largest. DD-PBE0 has nearly HSE06's share of exact exchange in this host, so their agreement is little test.", "DD-PBE0": {"overlap_of_the_atoms'_spins": 1.0, "shells_with_the_same_sign_of_a": "3 of 3", "same_strongest_shell": true, "mean_change_in_the_largest_principal_value_percent": 0}, "r²SCAN": {"overlap_of_the_atoms'_spins": 0.97, "shells_with_the_same_sign_of_a": "3 of 3", "same_strongest_shell": true, "mean_change_in_the_largest_principal_value_percent": 24}, "PBEsol": {"overlap_of_the_atoms'_spins": 0.94, "shells_with_the_same_sign_of_a": "3 of 3", "same_strongest_shell": true, "mean_change_in_the_largest_principal_value_percent": 18}}, "host_crystal": {"space_group": "P6_3mc", "primitive_cell_Å": ["3.1071 0.0000 0.0000", "-1.5536 2.6908 0.0000", "0.0000 0.0000 4.9789"], "supercell_matrix": [[-4, 0, 0], [1, -2, 2], [2, 5, 0]], "nearest_image_Å": 12.4}, "run_times": ["a rough start in PBEsol or PBEsol+U, an HSE06 relaxation, and the couplings in HSE06 and then in the three other methods, and in PBEsol on a mesh, in VASP (160 atoms): 3,904 s on 16 vCPUs (AMD EPYC)."]}